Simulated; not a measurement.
{"material": "amorphous Si₇₂Y₂₈ oxide", "family": "silicate glasses and oxynitrides", "design": {"base": "Si", "second": "Y", "second_percent": 28, "third": null, "third_percent": 0, "fourth": null, "fourth_percent": 0, "nitrogen": 0}, "nominal_atomic_percent": {"O": 65.03, "Si": 25.17, "Y": 9.79}, "method": "One cell of this glass, which learned potentials quenched from the melt and DFT then relaxed. One cell's values scatter about the glass's. Springs kept the hot anions from pairing. So fast a quench leaves more disorder than a real glass has, and the composition may really crystallise or unmix. VASP then calculated the cells in r²SCAN+rVV10 at one k-point, without spin. A cell counts as relaxed if no force is over 0.15 eV/Å. A learned potential proposes how the ions follow a strain or a field, and directions in which it slides are pinned. That can leave one cell's modulus a fifth too high. The moduli are Voigt's averages, an upper bound. Neighbours are counted within 1.32 times the cation's usual distance to its three nearest anions, and their means are over the cations. The mean bond length averages each kind of bond's median. The formation energy is from the elements' crystals and molecules, whose runs had their own cutoff and k-meshes, with no correction. The electrons' responses are plain r²SCAN's. The spectrum is of independent electrons on a finer mesh, with the empty bands raised by HSE06's shift. Tauc's line is fitted where α is 30,000 to 200,000 per cm, and no gap is given where it ends well below the cells' lowest transitions. The index is at 633 nm, from ε∞ in a finite field, with that spectrum's dispersion.", "check_against_measurements": {"summary": "Against measurements on dense films and bulk glasses of oxides and oxynitrides, this method's mean error, and its root-mean-square error in a change, were: density 1% low and 5% (45 cases); Young's modulus 18% low and 21% (29 cases); index 1% high and 3% (34 cases); dielectric constant κ 3% low and 37% (76 cases); Tauc gap 13% low and 23% (31 cases, and 1 with no value). Over amorphous materials of all sorts, they were 1% high and 2% for 50 bond lengths, and 1% high and 13% for 53 coordination numbers. No formation energy or thermal conductivity was compared.", "properties": {"density": {"bar": "met", "least_change_taken_as_resolved": "12%"}, "Young's modulus": {"bar": "missed, with an error in a change of 21% (23% among films), against a bar of 11% and 64% for predicting no change", "least_change_taken_as_resolved": "26%"}, "refractive index": {"bar": "missed, with an error in a change of 4.1% among films, against a bar of 3.5% and 19% for predicting no change", "least_change_taken_as_resolved": "7%"}, "dielectric constant κ": {"bar": "missed, with an error in a change of 37% (45% among films), against a bar of 15% and 90% for predicting no change", "least_change_taken_as_resolved": "57%"}, "Tauc gap": {"bar": "missed, with an error in a change of 23%, against a bar of 9% and 39% for predicting no change", "least_change_taken_as_resolved": "26%"}, "mean bond length": {"bar": "missed, with an error in a change of 2.7% among films, against a bar of 2% and 22% for predicting no change", "least_change_taken_as_resolved": "4%"}, "mean coordination number": {"bar": "missed, with an error in a change of 13% (15% among films), against a bar of 10% and 69% for predicting no change", "least_change_taken_as_resolved": "17%"}}}, "atoms_in_the_cell": {"O": 65, "Si": 25, "Y": 10}, "density_g_per_cm3": 2.948, "youngs_modulus_gpa": 58.665, "mean_coordination": 4.514, "mean_bond_length_angstrom": 1.867, "formation_energy_ev_per_atom": -3.187, "static_dielectric_constant": 6.376, "refractive_index": 1.588, "tauc_gap_ev": 6.788, "bulk_modulus_gpa": 47.013, "shear_modulus_gpa": 22.703, "electronic_dielectric_constant": 2.484, "hse06_gap_between_levels_at_gamma_ev": 5.804, "failures": [], "structure_from_the_learned_potential": {"cubic_cell_side_angstrom": 11.422, "positions_angstrom": {"O": [[0.922, 10.869, 4.889], [6.862, 3.679, 8.126], [0.73, 0.456, 0.226], [1.236, 6.523, 10.834], [7.191, 1.565, 1.221], [11.033, 0.855, 3.289], [5.666, 10.295, 8.756], [0.332, 3.504, 3.612], [0.081, 8.333, 0.844], [1.988, 10.903, 9.579], [11.408, 5.79, 1.611], [10.702, 8.825, 5.611], [6.025, 8.64, 0.737], [4.059, 7.806, 9.806], [5.247, 4.971, 4.114], [8.216, 10.942, 4.615], [2.382, 9.742, 0.464], [8.014, 5.624, 9.461], [7.028, 1.053, 7.891], [10.026, 6.648, 10.849], [3.472, 0.743, 0.064], [10.889, 2.068, 9.032], [5.189, 6.271, 2.145], [6.502, 10.029, 2.852], [9.494, 4.052, 10.901], [3.835, 8.512, 6.6], [4.648, 7.621, 4.342], [2.71, 2.879, 5.372], [7.482, 2.676, 5.862], [2.736, 5.524, 8.948], [2.373, 7.796, 2.15], [10.022, 2.714, 1.713], [6.717, 0.536, 10.499], [10.477, 6.348, 6.45], [11.246, 11.163, 7.703], [6.024, 9.683, 5.394], [10.582, 5.15, 8.746], [9.379, 0.821, 11.168], [1.467, 9.173, 7.833], [4.783, 1.418, 9.169], [9.634, 1.332, 6.639], [6.53, 3.751, 10.736], [3.673, 5.632, 11.123], [0.935, 4.475, 6.839], [2.689, 2.725, 8.005], [9.754, 6.928, 3.937], [3.479, 0.26, 7.118], [0.638, 1.924, 6.596], [7.145, 6.971, 4.014], [9.389, 2.541, 4.248], [5.011, 2.319, 6.755], [8.298, 5.539, 2.151], [0.67, 10.095, 2.427], [0.876, 7.047, 4.693], [2.376, 0.756, 3.032], [5.47, 5.627, 9.066], [8.38, 8.233, 2.078], [5.707, 0.648, 4.301], [3.111, 4.583, 2.438], [8.105, 10.384, 0.774], [3.457, 9.956, 4.585], [1.483, 3.827, 10.86], [9.76, 3.893, 6.568], [11.038, 9.731, 9.873], [5.521, 3.55, 1.798]], "Si": [[5.636, 6.514, 3.759], [10.834, 4.951, 7.162], [10.742, 7.276, 5.159], [9.528, 5.366, 9.966], [7.886, 0.52, 0.23], [6.65, 10.784, 4.307], [8.434, 6.866, 3.0], [10.986, 1.367, 7.649], [11.351, 6.737, 0.356], [4.083, 6.211, 9.567], [9.076, 2.67, 5.805], [2.115, 5.206, 10.467], [3.89, 1.669, 7.785], [1.446, 8.936, 1.572], [0.655, 10.197, 8.772], [2.186, 11.296, 11.212], [7.181, 9.258, 1.626], [6.096, 0.35, 9.005], [1.791, 3.08, 6.638], [4.677, 4.657, 2.569], [1.04, 0.022, 3.371], [4.585, 8.991, 5.232], [6.721, 4.641, 9.401], [6.574, 2.445, 7.152], [10.628, 2.49, 3.184]], "Y": [[3.699, 9.599, 8.438], [10.463, 10.394, 0.336], [1.298, 5.343, 3.21], [8.033, 3.706, 1.177], [3.665, 0.909, 4.811], [4.137, 7.717, 0.737], [5.182, 2.091, 0.189], [10.129, 10.895, 5.371], [11.13, 2.529, 11.107], [1.707, 8.948, 5.642]]}}, "structure_relaxed_by_dft": {"cubic_cell_side_angstrom": 11.402, "positions_angstrom": {"O": [[0.942, 10.871, 4.897], [6.867, 3.661, 8.108], [0.722, 0.454, 0.246], [1.245, 6.516, 10.819], [7.174, 1.56, 1.217], [11.007, 0.838, 3.266], [5.648, 10.264, 8.758], [0.343, 3.47, 3.617], [0.088, 8.309, 0.868], [1.973, 10.893, 9.565], [0.012, 5.764, 1.624], [10.695, 8.818, 5.582], [6.016, 8.619, 0.726], [4.045, 7.787, 9.784], [5.256, 4.954, 4.121], [8.216, 10.938, 4.592], [2.376, 9.731, 0.466], [7.997, 5.631, 9.441], [6.994, 1.038, 7.845], [10.012, 6.637, 10.849], [3.471, 0.746, 0.064], [10.868, 2.088, 9.017], [5.195, 6.247, 2.146], [6.49, 10.007, 2.848], [9.467, 4.045, 10.884], [3.834, 8.503, 6.595], [4.643, 7.603, 4.343], [2.701, 2.88, 5.359], [7.45, 2.681, 5.827], [2.715, 5.517, 8.91], [2.399, 7.773, 2.145], [9.997, 2.713, 1.708], [6.721, 0.554, 10.46], [10.447, 6.347, 6.43], [11.214, 11.148, 7.705], [6.027, 9.669, 5.388], [10.563, 5.156, 8.735], [9.374, 0.817, 11.149], [1.454, 9.153, 7.821], [4.768, 1.415, 9.153], [9.593, 1.336, 6.643], [6.502, 3.761, 10.713], [3.674, 5.599, 11.081], [0.918, 4.474, 6.815], [2.657, 2.719, 7.995], [9.752, 6.915, 3.913], [3.465, 0.253, 7.108], [0.615, 1.922, 6.574], [7.143, 6.975, 4.004], [9.376, 2.529, 4.244], [4.981, 2.334, 6.749], [8.284, 5.534, 2.14], [0.686, 10.065, 2.449], [0.888, 7.031, 4.685], [2.373, 0.768, 3.014], [5.454, 5.611, 9.019], [8.381, 8.23, 2.067], [5.702, 0.656, 4.307], [3.122, 4.559, 2.429], [8.081, 10.371, 0.769], [3.462, 9.942, 4.57], [1.473, 3.812, 10.83], [9.724, 3.896, 6.56], [11.016, 9.707, 9.879], [5.542, 3.534, 1.804]], "Si": [[5.637, 6.501, 3.763], [10.801, 4.954, 7.15], [10.73, 7.267, 5.139], [9.51, 5.363, 9.957], [7.875, 0.524, 0.22], [6.646, 10.772, 4.297], [8.427, 6.861, 2.986], [10.949, 1.372, 7.641], [11.342, 6.718, 0.372], [4.069, 6.194, 9.523], [9.047, 2.669, 5.795], [2.109, 5.19, 10.437], [3.864, 1.668, 7.775], [1.459, 8.915, 1.582], [0.642, 10.174, 8.766], [2.177, 11.282, 11.2], [7.171, 9.245, 1.618], [6.079, 0.345, 8.982], [1.77, 3.079, 6.619], [4.688, 4.635, 2.575], [1.043, 0.026, 3.369], [4.588, 8.976, 5.226], [6.713, 4.637, 9.37], [6.55, 2.442, 7.122], [10.605, 2.472, 3.174]], "Y": [[3.682, 9.58, 8.434], [10.436, 10.363, 0.361], [1.315, 5.301, 3.233], [8.004, 3.699, 1.185], [3.655, 0.909, 4.793], [4.143, 7.682, 0.724], [5.169, 2.097, 0.183], [10.116, 10.877, 5.372], [11.103, 2.52, 11.098], [1.712, 8.933, 5.634]]}}, "run_times": ["melt and quench on the learned potential PET-MAD-S 1.6 (with VASP's single points, to correct its pressure), 6 runs (100 to 103 atoms): 5,472 to 7,511 s each on 4 vCPUs (AMD EPYC).", "r²SCAN+rVV10 relaxation in VASP, 6 runs (100 to 103 atoms): 421 to 1,598 s each on 16 vCPUs (AMD EPYC, Intel Xeon).", "r²SCAN response to a field in VASP, 4 runs (100 to 103 atoms): 1,914 to 4,726 s each on 16 vCPUs (AMD EPYC).", "r²SCAN+rVV10 force constants in VASP, 4 runs (100 to 103 atoms): 404 to 761 s each on 16 vCPUs (AMD EPYC, Intel Xeon).", "r²SCAN+rVV10 elastic constants in VASP, 6 runs (100 to 103 atoms): 676 to 3,131 s each on 16 vCPUs (AMD EPYC, Intel Xeon).", "HSE06 levels in VASP, 4 runs (100 to 103 atoms): 139 to 259 s each on 16 vCPUs (AMD EPYC).", "r²SCAN optical spectrum in VASP, 4 runs (100 to 103 atoms): 473 to 1,034 s each on 16 vCPUs (AMD EPYC, Intel Xeon).", "r²SCAN response to a field in VASP (again, by damped steps, as the Born charges had missed their sum rule) (103 atoms): 2,544 s on 16 vCPUs (AMD EPYC)."]}